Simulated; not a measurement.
{"formula": "LaMnSbO", "space_group": "P4/nmm", "property": "orbital make-up of the electronic states", "method": {"name": "r²SCAN, with Löwdin's projections of the states", "program": "our DFT code", "known_error": "In our tests on 61 crystals, our DFT code and VASP agreed within 0.05 eV on a centre and 1 point on a share nine times in ten, but another choice of orbitals often changes a share by 10 to 60% of itself, and typically moves a centre by 0.1 eV, or by 0.3 for an early metal's d and 0.7 for a metal's p."}, "notes": ["Our DFT code projects the states on free atoms' orbitals, made orthogonal by Löwdin's method, and our own script averages over energy, so counts and shares are approximate.", "A shell's centre is the mean energy of the middle 80% of its filled states, over all its element's atoms, and its marks are the means around their 10% and 90% points. Its count includes its share of the bonds, so a formally empty shell has one too.", "What a shell has below the lowest energy that is counted, as in the 2s bands of N, O and F, is left out, so its count can be short.", "Energies are from the valence-band top, and states are counted down to −12 eV, or −17 for Sb 5s. A shell may have gaps between its marks, so its centre is a mean and needn't be a level. Weight in a distant band can pull a mark far out, and the centre too.", "The shares of the highest filled and the lowest empty state are means over any states that are degenerate with them. Those within 0.3 eV can differ, since a flatter band nearby can outweigh that state.", "The rest of the states lies in shells that aren't named, such as most elements' outer s, or in no orbital, as between the atoms. Most metals' empty p shells aren't projected on, so their neighbours' counts and shares take in part of that weight.", "The d shell of La is wide enough to take in part of the neighbours' states, so its weight in the filled states can be too high.", "The f shell of La is empty in the free atom, so its count is mixed in from other states, and its weight in the filled states depends much on the projection.", "These states are calculated without spin–orbit coupling, which would split Sb 5p.", "The remaining notes are on the crystal's structure and ground state.", "r²SCAN can choose the wrong magnetic order, or give one to a crystal that really has none."], "caution": "The crystal's structure or ground state is in some doubt; see the notes after the results.", "structure": {"origin_choice": 2, "cell": {"a": 4.246, "c": 9.614}, "sites": [["La", "2c", 0.25, 0.25, 0.3812], ["Mn", "2a", 0.75, 0.25, 0], ["Sb", "2c", 0.25, 0.25, 0.8221], ["O", "2b", 0.75, 0.25, 0.5]], "relaxed_in": "r²SCAN", "starting_structure": "a calculated one from the Materials Project"}, "values": {"filled_shells": {"La 5d": {"electrons_per_atom": 1.4, "centre_eV": -4.07, "lower_mark_eV": -6.1, "upper_mark_eV": -1.7}, "La 4f": {"electrons_per_atom": 0.2, "centre_eV": -3.22, "lower_mark_eV": -4.5, "upper_mark_eV": -1.1}, "Mn 3d": {"electrons_per_atom": 5.5, "centre_eV": -3.23, "lower_mark_eV": -4.2, "upper_mark_eV": -1.2}, "Sb 5s": {"electrons_per_atom": 1.7, "centre_eV": -9.41, "lower_mark_eV": -10.1, "upper_mark_eV": -6.2}, "Sb 5p": {"electrons_per_atom": 4.2, "centre_eV": -2.41, "lower_mark_eV": -4.5, "upper_mark_eV": -0.8}, "O 2p": {"electrons_per_atom": 4.7, "centre_eV": -4.04, "lower_mark_eV": -4.7, "upper_mark_eV": -3.1}}, "shares_within_0.3_eV_of_the_valence_band_top_percent": {"Sb 5p": 50, "Mn 3d": 38, "La 5d": 4, "O 2p": 2, "La 4f": 2, "the rest": 4}, "shares_within_0.3_eV_of_the_conduction_band_bottom_percent": {"Mn 3d": 63, "La 5d": 15, "Sb 5p": 2, "La 4f": 2, "O 2p": 1, "the rest": 18}, "shares_of_the_highest_filled_state_percent": {"Sb 5p": 52, "Mn 3d": 37, "La 5d": 4, "O 2p": 3, "La 4f": 1, "the rest": 3}, "shares_of_the_lowest_empty_state_percent": {"Mn 3d": 59, "La 5d": 17, "O 2p": 3, "La 4f": 1, "the rest": 20}}, "ground_state": {"method": "r²SCAN", "program": "our DFT code", "energy_above_hull_meV_per_atom": 0, "magnetic_order": "antiferromagnetic"}, "notes_on_the_results": {"notes": ["The remaining notes are on the crystal's structure and ground state.", "Without a U, the gap in r²SCAN of a compound with moments on an open d shell can be several times too narrow."]}, "run_times": {"this_property": ["Our DFT code, r²SCAN single point with density of states (8 atoms, 147 k-points, 1,014-point k-mesh for the density of states, spin-polarised): 30 s on 16 vCPUs (AMD EPYC)."]}}